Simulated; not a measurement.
{"material": "amorphous SiO₂/largely crystalline HfO₂ with an oxide layer of 75% Ba and 25% W", "family": "dipole layers between amorphous silica and largely crystalline hafnia", "design": {"dopant": "W", "codopant": "Ba", "share": 75}, "added_cations_1e14_per_cm2": {"Ba": 5.44, "W": 1.81}, "method": "Learned potentials made this structure. NEP89 quenched the two films, and PET-MAD relaxed them, and then, with every mass set to 25 u, melted the middle of the stack at 5000 K, held it at 3200 K for 4.5 ps, cooled it to 1400 K in 9 ps and then to 100 K, and relaxed it. r²SCAN at 500 eV (PAW, Γ point, dipole correction) then relaxed it for up to 12 steps, towards 0.12 eV/Å. Atoms tagged 0 stayed where the potentials put them, and those tagged 2 moved as one body. The undoped stacks' and crystalline oxides' values were calculated beforehand in the DFT code, with the same PAW files. A threshold shift is the vacuum step of a blank, which is the same stack with a layer of HfO₂, less this stack's.", "check_against_measurements": "This method missed its check: for six elements, differences between mean shifts were 0.32 V off, where 0.25 was allowed and predicting no change gives 0.44. That supports a large change's direction, and not its size. The other quantities are unchecked. No measured shift was compared for Ba. No measured shift was compared for W.", "limits": "There is no silicon channel, gate metal or fixed charge, and the layer was put at the interface by hand. The potentials have no explicit long-range electrostatics. PET-MAD's energies favour large dipoles more than r²SCAN's do, so it probably exaggerates differences between layers. The slab's free faces can set its gap. The melt's height is fixed by an assumed volume for each oxide, which the added thickness mostly repeats.", "note": "This is one small glass. Its step scatters from glass to glass by 0.6 to 1.2 V, depending on the layer, so only the mean of many is a prediction. A state's shares are as the DFT code divides it among the atoms, and another division would give other shares.", "zero_of_the_shifts": "The blank only adds HfO₂ to HfO₂, which should shift nothing, yet its vacuum step lies 0.26 ± 0.05 V from that of the stack with no layer, for an unknown cause. So the zero of these shifts is unsure by about that much, and those from the blank were mostly more negative than the measured ones.", "threshold_shift_of_all_cells_V": {"mean": -1.109, "standard_error": 0.077, "cells": 126, "mean_from_the_stack_with_no_layer": -0.844}, "r2SCAN": {"vacuum_step_hafnia_less_silica_eV": -1.572, "slab_gap_eV": 3.335, "highest_filled_state_shares": {"Si": 0.04, "O": 0.93, "Hf": 0.0, "Ba": 0.03, "W": 0.0}, "lowest_empty_state_shares": {"Si": 0.0, "O": 0.41, "Hf": 0.03, "Ba": 0.01, "W": 0.55}, "threshold_shift_V": 0.064, "largest_force_left_eV_per_angstrom": 0.101, "dopants": {"Ba": {"effective_coordination_number": 5.66, "oxygen_bond_angstrom": 2.715, "share_of_its_oxygens_on_Si": 0.36, "share_of_its_oxygens_on_Hf": 0.52}, "W": {"effective_coordination_number": 5.21, "oxygen_bond_angstrom": 1.879, "share_of_its_oxygens_on_Si": 0.1, "share_of_its_oxygens_on_Hf": 0.5}}, "Si_O_Si_bridges": 44, "oxygens_on_one_Si": 8, "O_O_bonds": 0}, "structure_from_the_learned_potentials": {"cell_angstrom": [10.5, 10.5, 30.0], "elements": "Si O O O O O O Si O Si O O Si O Si Si O O O O O O O Si O Si Si Si O Si O O Si O Si O O O Si Si O O O O O O Si Si O O O O O O Si Si O O O O O Si Si O O O O Si O Si O Si O Hf Hf O Hf Hf Hf O O Hf Hf O O Hf Hf O Hf O O O O O O O Hf O Hf Hf O O O Hf O O O O O O Hf O O Hf O O O Hf O O O Hf O O O Hf O Hf O O O O O O O Hf Hf O Hf Hf O O O O O O Ba Ba W O Ba O Ba O O Ba Ba O O W O O O O", "tags": "00010101010100010110011010101001110000010110100111100011001011001011111012222121222122121121212221111221221122111111122222211221112121211221211111111111111111111111", "positions_angstrom": [[4.192, 7.309, 6.242], [10.113, 2.678, 6.918], [5.676, 0.878, 5.12], [2.151, 4.011, 12.951], [7.445, 2.252, 6.626], [4.699, 10.329, 11.964], [2.158, 2.069, 6.397], [5.75, 9.708, 10.979], [2.629, 6.923, 6.015], [1.77, 2.439, 12.611], [1.363, 6.406, 8.343], [0.83, 7.304, 10.795], [7.486, 5.762, 8.577], [6.693, 7.176, 8.463], [5.198, 10.013, 5.939], [7.981, 0.393, 9.659], [8.448, 8.192, 6.376], [7.757, 5.162, 10.059], [8.811, 3.813, 12.129], [10.499, 6.681, 5.975], [5.989, 3.708, 5.252], [3.925, 3.287, 9.888], [9.118, 6.385, 12.005], [3.377, 1.341, 7.192], [0.609, 7.455, 13.491], [1.363, 6.176, 6.715], [7.942, 0.773, 14.859], [5.959, 2.256, 6.002], [7.064, 9.056, 11.729], [1.162, 3.162, 7.078], [6.44, 9.789, 6.96], [2.761, 1.46, 13.36], [1.112, 5.984, 9.889], [8.615, 0.541, 11.146], [8.837, 1.728, 7.223], [5.156, 6.067, 5.883], [8.263, 9.516, 8.779], [6.666, 4.734, 7.622], [5.213, 7.354, 9.08], [9.476, 3.161, 13.522], [4.788, 8.552, 5.336], [3.448, 6.17, 13.97], [4.89, 5.871, 9.684], [4.737, 2.256, 7.102], [6.365, 0.361, 9.943], [1.644, 3.34, 8.634], [6.424, 5.077, 6.028], [8.446, 9.787, 12.181], [8.929, 0.504, 16.116], [2.477, 5.373, 10.471], [0.214, 2.199, 13.026], [8.926, 6.031, 7.893], [8.643, 1.626, 8.83], [3.774, 10.405, 6.608], [3.616, 4.67, 13.398], [9.016, 5.037, 11.098], [4.245, 7.67, 7.84], [7.83, 5.786, 5.528], [5.04, 8.491, 10.17], [1.404, 4.589, 6.392], [6.383, 0.69, 15.169], [10.352, 7.449, 12.113], [8.938, 6.659, 6.383], [8.978, 0.225, 6.611], [8.255, 2.2, 14.076], [2.813, 1.052, 8.69], [10.384, 4.956, 10.205], [2.559, 2.413, 9.606], [1.831, 2.089, 10.99], [3.974, 4.816, 10.48], [4.519, 4.682, 12.004], [8.029, 9.513, 7.168], [4.333, 1.636, 21.054], [9.548, 1.544, 24.453], [4.3, 9.378, 23.352], [0.801, 7.938, 24.877], [6.049, 1.542, 24.454], [0.556, 3.164, 19.506], [9.548, 6.794, 24.452], [4.299, 6.91, 21.012], [2.55, 8.261, 23.06], [7.798, 9.38, 23.355], [2.549, 6.79, 24.449], [10.012, 10.176, 18.975], [0.795, 5.498, 24.819], [0.799, 4.127, 23.35], [9.329, 5.771, 20.777], [7.794, 5.5, 24.826], [2.693, 0.508, 20.619], [0.851, 9.567, 21.16], [7.8, 2.692, 24.879], [1.756, 0.67, 16.023], [6.049, 3.013, 23.064], [2.013, 6.197, 16.264], [7.8, 7.942, 24.88], [4.298, 7.939, 24.878], [7.797, 4.13, 23.354], [3.366, 8.608, 14.9], [5.906, 0.317, 20.677], [0.177, 0.333, 17.016], [5.586, 6.705, 18.783], [2.549, 3.01, 23.058], [4.297, 2.689, 24.878], [4.144, 8.197, 19.403], [7.794, 0.251, 24.828], [9.537, 0.291, 22.868], [2.424, 4.093, 19.34], [3.168, 1.58, 18.827], [0.801, 2.689, 24.877], [2.544, 0.286, 22.867], [2.626, 5.546, 20.755], [7.825, 10.073, 21.059], [4.59, 3.958, 17.546], [4.33, 3.047, 19.413], [0.416, 8.729, 17.188], [4.289, 4.347, 21.16], [10.003, 4.177, 14.616], [0.799, 9.377, 23.351], [9.547, 8.265, 23.064], [6.044, 0.29, 22.868], [0.795, 0.248, 24.821], [4.299, 4.128, 23.351], [2.545, 5.536, 22.866], [7.762, 4.332, 21.19], [7.46, 6.357, 16.979], [6.049, 6.791, 24.453], [6.043, 5.539, 22.866], [6.013, 5.87, 20.825], [1.018, 1.681, 20.801], [7.647, 6.94, 20.753], [4.299, 0.248, 24.823], [6.108, 4.5, 19.363], [6.05, 8.264, 23.064], [0.378, 2.25, 17.807], [9.536, 5.54, 22.867], [7.764, 3.309, 19.244], [9.732, 0.398, 20.797], [9.548, 3.015, 23.064], [2.549, 1.541, 24.451], [0.882, 8.517, 19.099], [4.298, 5.497, 24.822], [9.156, 2.127, 20.042], [6.286, 1.892, 19.418], [0.727, 4.715, 21.199], [8.395, 10.148, 13.734], [9.5, 4.534, 19.161], [9.964, 6.488, 15.54], [2.152, 3.256, 15.985], [6.061, 5.286, 17.477], [4.25, 9.563, 21.195], [5.515, 2.036, 13.008], [2.289, 7.036, 19.48], [7.849, 8.442, 18.488], [2.639, 9.608, 19.117], [4.282, 3.694, 14.45], [4.198, 0.075, 16.618], [2.38, 9.5, 12.716], [7.278, 3.862, 17.343], [5.626, 9.607, 19.067], [3.481, 7.039, 15.747], [5.057, 6.027, 16.062], [9.758, 8.935, 11.863], [3.856, 7.971, 17.326], [10.012, 7.258, 19.712]]}, "structure_after_r2SCAN": {"cell_angstrom": [10.5, 10.5, 30.0], "elements": "Si O O O O O O Si O Si O O Si O Si Si O O O O O O O Si O Si Si Si O Si O O Si O Si O O O Si Si O O O O O O Si Si O O O O O O Si Si O O O O O Si Si O O O O Si O Si O Si O Hf Hf O Hf Hf Hf O O Hf Hf O O Hf Hf O Hf O O O O O O O Hf O Hf Hf O O O Hf O O O O O O Hf O O Hf O O O Hf O O O Hf O O O Hf O Hf O O O O O O O Hf Hf O Hf Hf O O O O O O Ba Ba W O Ba O Ba O O Ba Ba O O W O O O O", "tags": "00010101010100010110011010101001110000010110100111100011001011001011111012222121222122121121212221111221221122111111122222211221112121211221211111111111111111111111", "positions_angstrom": [[4.192, 7.309, 6.242], [10.113, 2.678, 6.918], [5.676, 0.878, 5.12], [2.159, 4.072, 12.936], [7.445, 2.252, 6.626], [4.703, 10.374, 11.95], [2.158, 2.069, 6.397], [5.743, 9.721, 10.971], [2.629, 6.923, 6.015], [1.796, 2.496, 12.607], [1.363, 6.406, 8.343], [0.847, 7.306, 10.781], [7.486, 5.762, 8.577], [6.693, 7.176, 8.463], [5.198, 10.013, 5.939], [7.978, 0.395, 9.653], [8.448, 8.192, 6.376], [7.761, 5.167, 10.063], [8.822, 3.831, 12.13], [10.499, 6.681, 5.975], [5.989, 3.708, 5.252], [3.944, 3.289, 9.862], [9.14, 6.398, 11.997], [3.377, 1.341, 7.192], [0.626, 7.488, 13.471], [1.363, 6.176, 6.715], [7.925, 0.779, 14.819], [5.959, 2.256, 6.002], [7.057, 9.058, 11.708], [1.162, 3.162, 7.078], [6.44, 9.789, 6.96], [2.795, 1.542, 13.378], [1.119, 5.98, 9.885], [8.616, 0.543, 11.138], [8.837, 1.728, 7.223], [5.156, 6.067, 5.883], [8.263, 9.516, 8.779], [6.666, 4.734, 7.622], [5.213, 7.354, 9.08], [9.489, 3.178, 13.514], [4.788, 8.552, 5.336], [3.475, 6.233, 13.91], [4.896, 5.87, 9.669], [4.737, 2.256, 7.102], [6.364, 0.367, 9.932], [1.644, 3.34, 8.634], [6.424, 5.077, 6.028], [8.44, 9.784, 12.159], [8.887, 0.485, 16.087], [2.482, 5.36, 10.456], [0.241, 2.24, 13.015], [8.926, 6.031, 7.893], [8.643, 1.626, 8.83], [3.774, 10.405, 6.608], [3.633, 4.72, 13.378], [9.027, 5.049, 11.094], [4.245, 7.67, 7.84], [7.83, 5.786, 5.528], [5.036, 8.498, 10.166], [1.404, 4.589, 6.392], [6.365, 0.72, 15.112], [10.37, 7.466, 12.093], [8.938, 6.659, 6.383], [8.978, 0.225, 6.611], [8.278, 2.198, 14.047], [2.813, 1.052, 8.69], [10.388, 4.96, 10.197], [2.573, 2.419, 9.597], [1.865, 2.112, 10.996], [3.982, 4.814, 10.46], [4.53, 4.692, 11.981], [8.029, 9.513, 7.168], [4.266, 1.677, 21.015], [9.482, 1.606, 24.406], [4.234, 9.439, 23.305], [0.735, 8.0, 24.829], [5.983, 1.604, 24.406], [0.494, 3.182, 19.454], [9.482, 6.855, 24.405], [4.234, 6.949, 20.962], [2.484, 8.323, 23.012], [7.732, 9.442, 23.308], [2.484, 6.852, 24.402], [9.952, 10.198, 18.929], [0.73, 5.56, 24.772], [0.733, 4.189, 23.303], [9.267, 5.789, 20.722], [7.728, 5.562, 24.778], [2.632, 0.546, 20.575], [0.783, 9.6, 21.119], [7.734, 2.754, 24.832], [1.706, 0.686, 15.961], [5.983, 3.075, 23.017], [1.972, 6.248, 16.174], [7.734, 8.004, 24.833], [4.232, 8.001, 24.831], [7.732, 4.192, 23.306], [3.351, 8.669, 14.845], [5.846, 0.349, 20.623], [0.142, 0.344, 16.969], [5.499, 6.719, 18.729], [2.483, 3.072, 23.011], [4.231, 2.751, 24.831], [4.076, 8.229, 19.347], [7.728, 0.313, 24.781], [9.471, 0.353, 22.821], [2.364, 4.119, 19.315], [3.108, 1.611, 18.786], [0.736, 2.751, 24.83], [2.479, 0.348, 22.82], [2.563, 5.583, 20.706], [7.759, 10.102, 21.021], [4.506, 3.992, 17.504], [4.271, 3.077, 19.37], [0.366, 8.74, 17.148], [4.234, 4.393, 21.113], [10.006, 4.188, 14.62], [0.734, 9.439, 23.304], [9.482, 8.327, 23.017], [5.978, 0.352, 22.821], [0.73, 0.31, 24.774], [4.233, 4.19, 23.304], [2.48, 5.598, 22.819], [7.704, 4.364, 21.142], [7.426, 6.342, 16.984], [5.983, 6.852, 24.405], [5.977, 5.601, 22.819], [5.946, 5.9, 20.771], [0.948, 1.707, 20.754], [7.582, 6.96, 20.692], [4.234, 0.31, 24.776], [6.062, 4.522, 19.31], [5.984, 8.326, 23.017], [0.33, 2.26, 17.765], [9.471, 5.602, 22.82], [7.708, 3.331, 19.176], [9.668, 0.43, 20.747], [9.483, 3.077, 23.017], [2.483, 1.603, 24.404], [0.819, 8.54, 19.06], [4.233, 5.559, 24.775], [9.093, 2.151, 19.993], [6.234, 1.922, 19.388], [0.66, 4.752, 21.155], [8.384, 10.14, 13.713], [9.445, 4.557, 19.103], [9.908, 6.532, 15.482], [2.105, 3.288, 15.93], [5.991, 5.303, 17.426], [4.187, 9.606, 21.15], [5.538, 2.1, 12.978], [2.222, 7.067, 19.436], [7.794, 8.46, 18.452], [2.569, 9.638, 19.074], [4.295, 3.751, 14.436], [4.154, 0.119, 16.562], [2.353, 9.594, 12.699], [7.173, 3.838, 17.283], [5.568, 9.636, 19.019], [3.441, 7.096, 15.682], [5.026, 6.088, 16.014], [9.755, 8.94, 11.84], [3.798, 8.014, 17.274], [9.944, 7.288, 19.671]]}, "run_times": ["melt and quench of 2 cells with the learned potential PET-MAD, 64 runs (164 atoms): 1,806 to 5,911 s each on 4 vCPUs (AMD EPYC, Intel Xeon).", "r²SCAN relaxation, 127 runs (164 atoms): 127 to 850 s each on 16 vCPUs (AMD EPYC, Intel Xeon).", "HSE06 single point, 4 runs (164 atoms): 457 to 719 s each on 16 vCPUs (AMD EPYC)."]}